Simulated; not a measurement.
{"property": "formation energy and charge levels of a defect in a 2D semiconductor or insulator", "host": "monolayer MoSe₂ (2H)", "formula": "MoSe2", "defect": "vanadium (V) on a site of Se", "symbol": "V_Se", "series": ["Atoms on a site of Se, in monolayer MoSe₂, with what is put in changing", "Monolayers with V on the site of an anion, with the host changing"], "method": "Plane-wave PAW DFT in our DFT code, on a free-standing monolayer that repeats only in its plane, with no symmetry and no vibrations. r²SCAN+rVV10 made 102 rough relaxations in a cell of 48 sites at one k-point, from different sites, remade bonds, random moves and net spins, and from the lowest neutral shapes among 120 relaxations in a learned potential. The search had no starts from the learned potential PET-MAD. In 3,051 other cases its starts gave a neutral form over 0.1 eV (4% of a typical gap) below the other first starts' in 1.0%, and such a form of another defect in 2.4%. That test covered only neutral states. r²SCAN+rVV10 relaxed the lowest few at each charge in the main cell of 108 sites at Γ, and HSE06, which has no dispersion here, relaxed the lowest few of those, and each charge's shape at the next. r²SCAN+rVV10 also tried HSE06's lowest. rev-vdW-DF2 relaxed only r²SCAN+rVV10's lowest, or failing that HSE06's. Each of these three functionals has its own lattice, which is held. Forces were brought under 0.025 eV/Å. The charges from −2 to +2 were tried. The screened hybrid is a single point on HSE06's structure. It is r²SCAN with a share of exact exchange that follows the sheet's calculated screening, from 6% at short range to 100% at long range. Spin–orbit coupling is only in the values that name it, which are single points with any moment along the normal. Each listed charge's lowest state in the main cell was tested by our DFT code's search for lower electronic states. A charged cell is corrected to a lone defect by our own form of the dielectric-slab correction (after Komsa and others, Phys. Rev. X 4, 031044), with r²SCAN+rVV10's static polarisabilities and the far atoms' potentials.", "lab_check_and_known_error": "This kind missed its lab check for levels, sites and ionisation energies, and passed it for the type of doping. The levels were measured by tunnelling in Mo and W dichalcogenides on substrates, while these sheets are free, and are themselves uncertain by 0.1 to 0.35 eV. With spin–orbit shifts added, HSE06's one-electron levels missed 21 measured depths by 0.30 eV on average (14% of the gap, against a mark of 10%), mostly by being shallower, and ordered 87% of clearly different pairs rightly. Its charge transition levels missed 12 by 0.29 eV (15%), the screened hybrid's by 0.27 (14%), and both ordered only 55% rightly. HSE06 had the measured type of doping in 24 of 26 cases, and the site, shape or spin in 10 of 14, some of them measured on thicker crystals, and two hosts' ionisation energies missed by 3% on average. Before doubtful measurements were set aside those were 25 of 29, 10 of 15 and, for three hosts, 6%. No formation energy was checked against a measurement. In r²SCAN+rVV10, and mostly in Mo and W dichalcogenides, a cell about twice as large moved formation energies and levels by 0.02 eV on average (under 1% of the mean energy or gap), though a shallow carrier's can move by 0.2. In that functional VASP repeated 49 formation energies to 0.02 eV on average (0.7% of their mean size), and 99 levels to under 0.01 eV (0.3% of the gap). In 59 cases from across this kind, a search with three times the starts found an HSE06 state that was over 0.1 eV lower (4% of a typical gap) at 10 of 195 charges, by up to 0.85 eV, though at none in a Mo or W dichalcogenide.", "definitions": "A defect counts as named while its guests stay near their sites and no other atom leaves its own by most of a bond. Other defects of the same atoms, such as swaps, weren't searched in full. Charge transition levels are thermodynamic, between the lowest shapes and spins found at each charge, and include the weakly screened energy of charging a sheet in vacuum. Of the band gaps, only the screened hybrid's and G₀W₀'s have that energy too, so a level just beyond another method's edge (a negative depth) can be inside a free sheet's gap. The screened hybrid's depths can be a few tenths of an eV too large, as its gap is mostly wider than G₀W₀'s and lacks spin–orbit coupling. A substrate or a dielectric would narrow the gap, and make donors and acceptors shallower. A carrier spreads over the cell if its mean weight on the outer half of the atoms is over 60% of that on all. A charge that is only such a carrier isn't counted, and a method that doesn't hold a charge has no value for its levels. A defect that is positive at mid-gap acts as a donor, and one that is negative as an acceptor, while a neutral one may still be a deep trap. There two charges are given where a level lies within 0.1 eV, and a neutral defect's spread carrier counts as given up. The screening length is 2π times the in-plane polarisability. One-electron levels are Kohn–Sham eigenvalues above that method's valence band, aligned by the far atoms with no charge correction. They're among the ten bands on either side of the last filled one, less those that spread over the cell. Without spin or spin–orbit coupling each holds two electrons. HSE06's solid reservoirs have r²SCAN+rVV10's cells, which are scaled to its own minimum unless they hold layers, chains or molecules. In a limit that is rich in one of the host's elements, the monolayer sets the other's, and no further compound is considered. A method in which the monolayer is unstable against its elements has no such limits. Heights count from the bent sheet, and nearest atoms are in Å from the defect's middle, with z along the normal. Moments are Hirshfeld's. A small v is a vacancy.", "notes": ["HSE06 suits metals poorly, so its formation energies that rest on metallic vanadium are less sure, though the levels don't rest on that. In HSE06, r²SCAN+rVV10 and rev-vdW-DF2 that metal has a cohesion of about 3.5, 4.9 and 5.6 eV an atom.", "V_Se(+1) has opposed moments in HSE06, which favours them, so it may be a broken-symmetry stand-in for the true spin state. Its largest moment is 2.5 μB there, and 2.2 in r²SCAN+rVV10.", "V_Se(0) has opposed moments in HSE06, which favours them, so it may be a broken-symmetry stand-in for the true spin state. Its largest moment is 2.3 μB there, and 1.9 in r²SCAN+rVV10.", "V_Se(-1) has opposed moments in HSE06, which favours them, so it may be a broken-symmetry stand-in for the true spin state. Its largest moment is 2.8 μB there, and 2.5 in r²SCAN+rVV10.", "At the charge +2, HSE06 didn't hold a further hole at the defect.", "At the charge -2, HSE06 didn't hold a further electron at the defect."], "host_values": {"lattice_constants_Å": {"HSE06": [3.281], "r²SCAN+rVV10": [3.304], "rev-vdW-DF2": [3.304]}, "bonds_in_HSE06_Å": {"Mo–Se": [2.51]}, "band_gap_eV": {"HSE06": 1.98, "screened hybrid": 2.44, "r²SCAN+rVV10": 1.57, "rev-vdW-DF2": 1.49, "r²SCAN+rVV10 with spin–orbit coupling": 1.46, "G₀W₀ from r²SCAN, on HSE06's structure": 2.18}, "valence_band_from_the_vacuum_eV": {"HSE06": -5.72, "screened hybrid": -5.99, "r²SCAN+rVV10": -5.58, "rev-vdW-DF2": -5.53, "r²SCAN+rVV10 with spin–orbit coupling": -5.48}, "static_screening_length_in_r²SCAN+rVV10_Å": 49.5, "carriers_trapped_by_the_perfect_sheet": {"about": "In the same cells and methods, the sheet with no defect was searched for a pair of holes or of electrons that traps itself, from joined atoms and broken bonds, and in HSE06 for a single carrier, from a few distortions. A positive depth means that they are lower trapped than in the band, and a negative one that the state is metastable. No barrier to trapping was calculated, and none of this was checked against a measurement.", "states": [{"carriers": "an electron", "structure_in_HSE06": "No bond is made or broken. The largest moment is 0.53 μB, on Mo.", "transition": "(0/-1)", "below_the_conduction_band_eV": {"HSE06": -0.29, "screened hybrid": -0.07}}]}, "formation_energy_eV_per_formula_unit": {"HSE06": -2.31, "r²SCAN+rVV10": -2.05, "rev-vdW-DF2": -1.85}}, "formation_energy_when_neutral_eV": {"from non-magnetic bcc V and solid Se (P3_121)": {"HSE06": 2.85, "r²SCAN+rVV10": 3.65, "rev-vdW-DF2": 3.87}, "on the two limits": "They are lower bounds, since a guest's own compounds with the host's elements may form first, which can raise them by several eV.", "Mo-rich, with V from non-magnetic bcc V": {"HSE06": 1.7, "r²SCAN+rVV10": 2.62, "rev-vdW-DF2": 2.94}, "Se-rich, with V from non-magnetic bcc V": {"HSE06": 2.85, "r²SCAN+rVV10": 3.65, "rev-vdW-DF2": 3.87}}, "charge_with_the_Fermi_level_at_mid_gap": {"HSE06": "0", "screened hybrid": "0", "r²SCAN+rVV10": "0", "rev-vdW-DF2": "0"}, "charges_stable_within_the_gap": {"HSE06": [1, 0, -1], "screened hybrid": [1, 0, -1]}, "charge_transition_levels": [{"transition": "(+1/0)", "from_the_vacuum_eV": {"HSE06": -5.38, "screened hybrid": -5.39, "r²SCAN+rVV10": -5.41, "rev-vdW-DF2": -5.48, "r²SCAN+rVV10 with spin–orbit coupling": -5.4}, "above_the_valence_band_eV": {"HSE06": 0.34, "screened hybrid": 0.6, "r²SCAN+rVV10": 0.17, "rev-vdW-DF2": 0.05, "r²SCAN+rVV10 with spin–orbit coupling": 0.08}, "below_the_conduction_band_eV": {"HSE06": 1.64, "screened hybrid": 1.84, "r²SCAN+rVV10": 1.4, "rev-vdW-DF2": 1.44, "r²SCAN+rVV10 with spin–orbit coupling": 1.38}}, {"transition": "(0/-1)", "from_the_vacuum_eV": {"HSE06": -4.21, "screened hybrid": -4.16, "r²SCAN+rVV10": -4.19, "rev-vdW-DF2": -4.13, "r²SCAN+rVV10 with spin–orbit coupling": -4.18}, "above_the_valence_band_eV": {"HSE06": 1.51, "screened hybrid": 1.83, "r²SCAN+rVV10": 1.39, "rev-vdW-DF2": 1.41, "r²SCAN+rVV10 with spin–orbit coupling": 1.3}, "below_the_conduction_band_eV": {"HSE06": 0.47, "screened hybrid": 0.61, "r²SCAN+rVV10": 0.18, "rev-vdW-DF2": 0.09, "r²SCAN+rVV10 with spin–orbit coupling": 0.17}}], "agreement_of_the_methods": "HSE06, r²SCAN+rVV10 and rev-vdW-DF2 agree on the sign of the formation energy from the elements, and span 1.02 eV, or 26% of the largest. HSE06, screened hybrid, r²SCAN+rVV10 and rev-vdW-DF2 agree on its charge at mid-gap. From the vacuum, the 4 functionals' (+1/0) levels span 0.10 eV, or 5% of HSE06's gap. From the vacuum, the 4 functionals' (0/-1) levels span 0.08 eV, or 4% of HSE06's gap.", "states": [{"charge": 1, "method": "HSE06", "net_spin_μB": 2, "structure": "One V lies 0.32 Å outwards and 0.63 Å sideways from a site of Se, with 3 Mo at 2.66 (×2) and 3.11 Å and 3 Se at 2.67 (×2) and 3.26 Å.", "largest_moments_μB": ["V 2.45", "Mo -0.49", "Mo -0.48", "Mo 0.24", "Mo 0.14"], "Bader_charges_e": ["V +0.97"], "one_electron_levels_in_the_gap_eV": {"HSE06": ["1.54: up, empty, 62% on Mo, 23% on Se, 14% on V", "1.59: up, empty, 40% on Mo, 38% on V, 22% on Se", "1.76 (×2): up, empty, 42% on Mo, 39% on V, 19% on Se", "1.10: down, empty, 62% on Mo, 26% on Se, 12% on V"], "r²SCAN+rVV10 with spin–orbit coupling": ["0.56: empty", "0.89: empty", "0.92: empty", "1.14: empty", "1.27: empty", "1.34: empty"]}, "charge_correction_eV": 0.78, "nearest_atoms": ["V 0.00 0.00 1.88", "Mo -0.01 -2.40 -0.10", "Mo -1.65 0.29 -0.18", "Mo 1.62 0.29 -0.19", "Se 1.57 2.13 1.61", "Se -1.59 2.12 1.61", "Se 1.58 -3.36 1.59", "Se -1.61 -3.36 1.59", "Se 3.18 -0.64 1.57", "Se -3.21 -0.64 1.57", "Se -0.01 -0.61 -1.84", "Mo -0.01 3.15 -0.06"], "next_states_found": [{"higher_by_eV": {"HSE06": 0.21}, "net_spin_μB": 4, "structure": "One V lies 0.47 Å outwards and 0.44 Å sideways from a site of Se, with 3 Mo at 2.75, 2.79 and 3.09 Å and 4 Se at 2.80, 2.85 and 3.25 (×2) Å."}, {"higher_by_eV": {"HSE06": 0.48}, "net_spin_μB": 0, "structure": "One V lies 0.53 Å sideways from a site of Se, with 4 Mo at 2.45 (×2), 2.79 and 3.63 Å and 4 Se at 2.71 (×2) and 3.21 (×2) Å."}]}, {"charge": 0, "method": "HSE06", "net_spin_μB": 1, "structure": "One V lies 0.21 Å outwards and 0.39 Å sideways from a site of Se, with 3 Mo at 2.62 (×2) and 2.89 Å and 4 Se at 2.83 (×2) and 3.21 (×2) Å.", "largest_moments_μB": ["V 2.27", "Mo -0.52", "Mo -0.52", "Mo -0.52", "Mo 0.14", "Mo 0.10", "Mo 0.10"], "Bader_charges_e": ["V +0.93"], "one_electron_levels_in_the_gap_eV": {"HSE06": ["1.88 (×2): up, empty, 50% on Mo, 26% on Se, 23% on V", "0.21: down, filled, 62% on Mo, 27% on Se, 10% on V"], "r²SCAN+rVV10 with spin–orbit coupling": ["0.02: filled", "0.22: filled", "1.25 (×2): empty"]}, "nearest_atoms": ["V 0.00 0.00 1.76", "Mo 1.90 1.09 -0.13", "Mo 0.32 -1.69 -0.22", "Mo -1.30 1.12 -0.22", "Se -2.82 0.17 1.58", "Se -1.26 -2.53 1.58", "Se 3.50 0.18 1.58", "Se 1.91 2.94 1.58", "Se -1.25 2.95 1.54", "Se 1.93 -2.56 1.54", "Se 0.33 0.19 -1.87", "Mo -2.94 -1.70 -0.09"], "next_states_found": [{"higher_by_eV": {"HSE06": 0.21}, "net_spin_μB": 3, "structure": "One V lies 0.30 Å outwards and 0.25 Å sideways from a site of Se, with 3 Mo at 2.68, 2.70 and 2.90 Å and 4 Se at 2.97, 3.00, 3.16 and 3.23 Å. Its moments are opposed (a broken-symmetry state), so this isn't a true gap between multiplets."}, {"higher_by_eV": {"HSE06": 0.46}, "net_spin_μB": 5, "structure": "One V lies 0.45 Å outwards from a site of Se, with 3 Mo at 2.86 Å and 6 Se at 3.21 (×4) and 3.22 (×2) Å."}]}, {"charge": -1, "method": "HSE06", "net_spin_μB": 2, "structure": "One V lies 0.19 Å outwards and 0.07 Å sideways from a site of Se, with 3 Mo at 2.65 and 2.73 (×2) Å and 6 Se at 3.09, 3.15, 3.19, 3.21, 3.23 and 3.25 Å.", "largest_moments_μB": ["V 2.80", "Mo -0.51", "Mo -0.43", "Mo -0.34", "Mo 0.17", "Mo 0.13", "Mo 0.12"], "Bader_charges_e": ["V +0.84"], "one_electron_levels_in_the_gap_eV": {"HSE06": ["0.18: up, filled, 68% on Mo, 23% on Se, 9% on V", "0.28: up, filled, 49% on V, 33% on Mo, 18% on Se", "0.39: up, filled, 50% on Mo, 31% on V, 19% on Se", "0.41: down, filled, 62% on Mo, 27% on Se, 11% on V", "0.49: down, filled, 63% on Mo, 26% on Se, 11% on V"], "r²SCAN+rVV10 with spin–orbit coupling": ["0.07: filled", "0.18: filled", "0.41: filled", "0.47: filled", "0.64: filled", "0.72: filled"]}, "charge_correction_eV": 0.68, "nearest_atoms": ["V 0.00 0.00 1.75", "Mo 1.66 0.99 -0.17", "Mo 0.03 -1.82 -0.18", "Mo -1.65 1.01 -0.17", "Se -1.58 -2.65 1.57", "Se 1.63 -2.69 1.56", "Se 1.59 2.80 1.58", "Se -1.60 2.83 1.57", "Se -3.19 0.07 1.57", "Se 3.21 0.05 1.57", "Se 0.01 0.07 -1.81"], "next_states_found": [{"higher_by_eV": {"HSE06": 0.46}, "net_spin_μB": 4, "structure": "One V lies 0.33 Å outwards and 0.23 Å sideways from a site of Se, with 3 Mo at 2.71 and 2.84 (×2) Å and 4 Se at 3.01 (×2), 3.18 and 3.20 Å."}]}], "lowest_neutral_shapes_of_the_search": [{"method": "r²SCAN+rVV10, roughly, in the small cell", "above_the_lowest_eV": 0.0, "net_spin_μB": 1, "structure": "One V lies 0.12 Å outwards and 0.40 Å sideways from a site of Se, with 3 Mo at 2.56 (×2) and 2.84 Å and 4 Se at 2.83 (×2), 3.22 and 3.24 Å."}, {"method": "r²SCAN+rVV10, roughly, in the small cell", "above_the_lowest_eV": 0.6, "net_spin_μB": 5, "structure": "One V lies 0.43 Å outwards and 0.07 Å sideways from a site of Se, with 3 Mo at 2.82 and 2.88 (×2) Å and 4 Se at 3.16 (×2), 3.23 and 3.25 Å."}], "run_times": ["r²SCAN+rVV10 single point in our DFT code (48 atoms): 16 s on 4 vCPUs (AMD EPYC).", "r²SCAN+rVV10 rough relaxations of the search, up to eight in turn, in our DFT code, 25 runs (48 atoms): 166 to 3,003 s each on 4 vCPUs (AMD EPYC 9755).", "relaxations with a learned potential, and not DFT (48 atoms): 3 s on one shared H100.", "r²SCAN+rVV10 single point in our DFT code, 5 runs (108 atoms): 37 to 262 s each on 16 vCPUs (AMD EPYC, AMD EPYC 9755).", "r²SCAN+rVV10 relaxation in our DFT code, 13 runs (108 atoms): 126 to 747 s each on 16 vCPUs (AMD EPYC 9755, Intel Xeon 6975P-C, Intel Xeon Platinum 8488C).", "HSE06 single point in our DFT code (108 atoms): 18 s on one H200.", "HSE06 relaxation in our DFT code, 16 runs (108 atoms): 17 to 43 s each on one H100.", "HSE06 search for a lower electronic state in our DFT code, 3 runs (108 atoms): 55 to 254 s each on one H100.", "r²SCAN+rVV10 search for a lower electronic state in our DFT code, 4 runs (108 atoms): 639 to 2,608 s each on 16 vCPUs (AMD EPYC 9755).", "screened hybrid single point in our DFT code (108 atoms): 23 s on one H200.", "screened hybrid single point with a search for a lower electronic state in our DFT code, 3 runs (108 atoms): 113 to 221 s each on one H100.", "rev-vdW-DF2 single point in our DFT code (108 atoms): 30 s on 16 vCPUs (AMD EPYC).", "rev-vdW-DF2 relaxation with a search for a lower electronic state in our DFT code, 3 runs (108 atoms): 378 to 410 s each on 16 vCPUs (AMD EPYC 9755).", "r²SCAN+rVV10 spin–orbit single point in our DFT code (108 atoms): 14 s on one H200.", "r²SCAN+rVV10 spin–orbit single point with a search for a lower electronic state in our DFT code, 3 runs (108 atoms): 56 to 90 s each on one H100."]}